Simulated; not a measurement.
{"material": "amorphous Sb₃₉Ge₂₂Te₃₉", "family": "selector and phase-change alloys", "design": {"base": "Sb", "second": "Ge", "second_percent": 22, "third": "Te", "third_percent": 39, "fourth": null, "fourth_percent": 0}, "nominal_atomic_percent": {"Ge": 22.0, "Sb": 39.0, "Te": 39.0}, "method": "One cell of this glass, which learned potentials quenched from the melt and DFT then relaxed. One cell's values scatter about the glass's. The melts were cooled under a load, which was chosen to bring six trial glasses near their measured densities. So fast a quench leaves more disorder than a real glass has, and the composition may really crystallise or unmix. The cells were relaxed in r²SCAN+rVV10 at one k-point, without spin, first by VASP and then more tightly by our DFT code, which moved this cell's atoms by up to 0.18 Å. The density, the neighbours, the spectrum and HSE06's levels are our DFT code's, of the cells as it left them. The moduli, the formation energy and any dielectric constant are VASP's, of the cells as VASP had left them. A cell counts as relaxed if no force is over 0.15 eV/Å. A learned potential proposes how the ions follow a strain or a field, and directions in which it slides are pinned. That can leave one cell's modulus a fifth too high. The moduli are Voigt's averages, an upper bound. Neighbours are counted within 0.4 Å of the sum of their covalent radii but not across four-membered rings, and their means are over the atoms. The mean bond length averages each kind of bond's median. The formation energy is from the elements' crystals and molecules, whose runs had their own cutoff and k-meshes, with no correction. The electrons' responses are plain r²SCAN's. The spectrum is our DFT code's, of independent electrons on a 2×2×2 mesh, with the empty bands raised by HSE06's shift. Tauc's line is fitted where α is 100,000 to 400,000 per cm. The index is at 1550 nm, from that spectrum alone. The index leaves out the defects' absorption, below the Tauc gap or under 0.25 eV in r²SCAN. A nearly gapless cell's index can be a fifth from the others'. In plain r²SCAN this cell's gap is 0.27 eV at Γ, but 0.14 eV on the spectrum's mesh, so a gap at Γ overstates its band gap.", "check_against_measurements": {"summary": "Against measurements on chalcogenide films and glasses, this method's mean error, and its root-mean-square error in a change, were: density 3% low and 4% (32 cases, and 1 with no value); Young's modulus 14% low and 20% (32 cases); index 7% high and 11% (18 cases); dielectric constant κ 4% high and 24% (8 cases, and 2 with no value); Tauc gap 22% low and 29% (27 cases). Over amorphous materials of all sorts, they were 1% high and 2% for 50 bond lengths, and 1% high and 13% for 53 coordination numbers. Between like materials the Tauc gap did no better than predicting no change. There were too few cases to judge dielectric constant κ. No formation energy or thermal conductivity was compared. The check didn't have our DFT code's relaxation, spectra and levels, so the errors with those are untested.", "properties": {"density": {"bar": "met", "least_change_taken_as_resolved": "10%"}, "Young's modulus": {"bar": "missed, with an error in a change of 20%, against a bar of 13% and 44% for predicting no change", "least_change_taken_as_resolved": "22%"}, "refractive index": {"bar": "missed, with an error in a change of 11%, against a bar of 3.5% and 22% for predicting no change", "least_change_taken_as_resolved": "13%"}, "mean bond length": {"bar": "missed, with an error in a change of 2.7% among films, against a bar of 2% and 22% for predicting no change", "least_change_taken_as_resolved": "4%"}, "mean coordination number": {"bar": "missed, with an error in a change of 13% (15% among films), against a bar of 10% and 69% for predicting no change", "least_change_taken_as_resolved": "17%"}}, "failed": {"Tauc gap, between like materials": "an error in a change of 29%, against a bar of 9% and 24% for predicting no change"}}, "atoms_in_the_cell": {"Ge": 22, "Sb": 40, "Te": 40}, "density_g_per_cm3": 5.831, "youngs_modulus_gpa": null, "mean_coordination": 2.98, "mean_bond_length_angstrom": 2.787, "formation_energy_ev_per_atom": 0.065, "refractive_index": 4.999, "tauc_gap_ev": 0.426, "bulk_modulus_gpa": null, "shear_modulus_gpa": null, "hse06_gap_between_levels_at_gamma_ev": 0.434, "failures": ["It gave no response to a field. As VASP had left it, its gap in r²SCAN is under 0.25 eV, which is too narrow for a finite field."], "structure_from_the_learned_potential": {"cubic_cell_side_angstrom": 14.756, "positions_angstrom": {"Ge": [[14.232, 9.891, 13.757], [7.183, 7.894, 3.59], [1.957, 11.768, 2.331], [2.973, 0.943, 1.702], [1.799, 5.646, 11.552], [5.855, 10.883, 9.277], [7.712, 10.163, 2.725], [14.164, 3.14, 13.621], [2.231, 8.116, 7.253], [12.927, 7.182, 0.849], [0.118, 5.464, 13.328], [10.451, 3.231, 4.07], [0.77, 7.56, 3.999], [1.071, 0.163, 0.228], [4.849, 2.707, 4.773], [10.209, 9.691, 3.023], [1.472, 3.986, 9.751], [2.087, 7.975, 1.771], [11.051, 0.896, 4.678], [10.381, 6.753, 5.216], [1.094, 11.398, 12.793], [6.033, 3.02, 14.175]], "Sb": [[9.052, 6.443, 2.406], [2.486, 10.069, 10.996], [11.822, 11.898, 3.254], [3.074, 3.384, 2.858], [8.353, 8.988, 9.26], [13.396, 7.606, 12.66], [12.509, 10.069, 10.338], [5.115, 3.064, 10.436], [3.661, 4.344, 8.274], [8.012, 3.767, 2.978], [13.722, 1.985, 1.259], [13.187, 12.412, 6.379], [9.784, 3.578, 10.03], [12.594, 13.97, 8.73], [14.199, 5.259, 8.53], [6.127, 13.796, 2.897], [4.792, 6.842, 4.231], [7.324, 13.999, 12.122], [12.677, 4.243, 2.883], [7.084, 6.39, 9.01], [12.251, 5.084, 10.708], [13.199, 12.891, 0.922], [8.768, 13.075, 5.975], [6.049, 9.362, 13.237], [6.161, 11.227, 0.772], [4.217, 6.003, 12.607], [14.592, 3.16, 4.826], [11.071, 7.721, 9.492], [12.074, 11.443, 13.44], [10.343, 2.281, 12.588], [3.985, 0.42, 10.602], [10.705, 10.931, 6.484], [9.781, 7.211, 13.273], [9.71, 13.804, 3.316], [14.395, 10.332, 7.976], [13.06, 2.951, 7.232], [1.22, 1.385, 10.474], [5.156, 14.729, 7.997], [0.595, 7.799, 10.414], [1.556, 12.183, 9.225]], "Te": [[13.602, 0.495, 4.249], [4.597, 7.227, 10.048], [8.727, 9.828, 11.942], [3.833, 11.88, 7.568], [3.401, 13.985, 3.712], [12.841, 7.303, 3.661], [5.186, 0.616, 0.335], [1.936, 2.234, 13.418], [6.606, 11.481, 4.764], [7.103, 2.227, 8.671], [8.279, 8.179, 5.967], [12.179, 7.867, 6.927], [10.496, 0.608, 7.293], [2.717, 12.566, 14.498], [10.326, 4.348, 6.435], [7.397, 6.808, 0.016], [6.895, 0.997, 4.859], [4.832, 8.306, 6.635], [3.167, 2.022, 6.676], [7.351, 13.116, 9.15], [5.039, 11.7, 11.744], [10.459, 11.668, 9.24], [11.57, 0.395, 0.511], [3.231, 8.358, 13.858], [11.304, 5.066, 0.046], [13.008, 2.202, 11.42], [6.226, 4.774, 5.605], [4.939, 4.719, 1.277], [8.445, 2.437, 0.484], [1.218, 9.816, 5.326], [0.205, 0.673, 7.82], [14.127, 13.154, 11.911], [10.861, 9.211, 0.453], [10.073, 14.472, 11.452], [8.416, 12.673, 14.39], [0.722, 5.45, 1.094], [8.06, 5.284, 11.467], [14.706, 9.708, 1.54], [3.904, 9.977, 2.735], [1.589, 5.829, 5.821]]}}, "structure_relaxed_by_dft": {"cubic_cell_side_angstrom": 14.881, "positions_angstrom": {"Ge": [[14.247, 9.944, 14.011], [7.279, 7.916, 3.583], [1.834, 11.764, 2.582], [3.0, 0.886, 1.752], [1.697, 5.619, 11.682], [5.725, 11.477, 9.708], [7.839, 10.226, 2.819], [14.384, 3.062, 13.619], [2.151, 7.957, 7.304], [12.774, 7.299, 0.724], [0.049, 5.46, 13.487], [10.495, 3.218, 4.051], [0.947, 7.372, 3.985], [1.154, 0.119, 0.144], [4.96, 2.726, 4.84], [10.318, 9.686, 3.115], [1.433, 3.975, 9.827], [1.926, 7.994, 1.683], [11.14, 0.86, 4.725], [10.666, 7.046, 5.075], [1.021, 11.452, 13.129], [6.075, 2.978, 14.294]], "Sb": [[9.051, 6.414, 2.208], [2.445, 10.129, 11.324], [11.795, 11.979, 3.407], [3.19, 3.338, 2.904], [7.67, 9.679, 9.124], [13.508, 7.662, 12.802], [12.664, 10.012, 10.424], [5.315, 3.236, 10.494], [3.665, 4.473, 8.426], [8.039, 3.755, 2.839], [13.961, 1.84, 1.1], [13.324, 12.436, 6.59], [10.157, 3.846, 10.014], [12.801, 14.176, 8.814], [14.421, 5.348, 8.399], [6.234, 13.919, 3.028], [4.898, 6.86, 4.234], [7.509, 14.302, 12.501], [12.798, 4.026, 2.815], [6.642, 7.022, 8.509], [12.394, 5.631, 10.481], [13.125, 12.967, 1.074], [8.83, 13.198, 6.236], [6.134, 9.497, 13.364], [6.413, 11.344, 0.778], [4.151, 5.922, 12.704], [14.647, 2.978, 4.778], [11.099, 7.9, 9.202], [12.105, 11.531, 13.696], [10.672, 2.549, 12.586], [4.151, 0.631, 10.629], [10.765, 11.102, 6.881], [9.738, 7.012, 13.113], [9.682, 13.839, 3.52], [14.581, 10.418, 8.24], [13.174, 3.029, 7.237], [1.342, 1.298, 10.445], [5.344, 0.21, 8.034], [0.595, 7.893, 10.634], [1.465, 12.277, 9.646]], "Te": [[13.671, 0.328, 4.284], [4.258, 7.168, 10.149], [8.584, 9.716, 11.802], [3.804, 11.989, 7.956], [3.473, 13.996, 3.751], [13.141, 6.791, 3.536], [5.2, 0.582, 0.357], [2.038, 2.203, 13.47], [6.68, 11.556, 4.844], [7.209, 2.366, 8.606], [8.414, 8.197, 5.982], [12.569, 7.949, 6.815], [10.651, 0.624, 7.383], [2.6, 12.582, 0.026], [10.633, 4.554, 6.312], [7.421, 6.765, 14.755], [6.988, 1.028, 4.956], [4.8, 8.508, 6.589], [3.33, 2.03, 6.787], [7.469, 13.458, 9.578], [5.007, 11.969, 12.196], [10.695, 11.902, 9.601], [11.614, 0.422, 0.574], [3.425, 8.249, 14.246], [11.294, 5.136, 14.842], [13.235, 2.206, 11.428], [6.365, 4.817, 5.569], [5.047, 4.68, 1.313], [8.562, 2.512, 0.331], [1.106, 9.58, 5.351], [0.311, 0.698, 7.789], [14.257, 13.261, 12.24], [10.768, 9.237, 0.491], [10.172, 14.806, 11.644], [8.659, 12.698, 14.514], [0.929, 5.404, 1.024], [8.194, 5.559, 11.062], [14.695, 9.723, 1.667], [3.834, 9.937, 2.575], [1.849, 5.679, 5.785]]}}, "structure_as_vasp_had_left_it": {"cubic_cell_side_angstrom": 14.885, "positions_angstrom": {"Ge": [[14.271, 9.957, 13.98], [7.274, 7.906, 3.596], [1.881, 11.773, 2.549], [2.984, 0.887, 1.746], [1.705, 5.616, 11.665], [5.746, 11.427, 9.673], [7.824, 10.214, 2.814], [14.383, 3.087, 13.63], [2.199, 8.01, 7.339], [12.795, 7.316, 0.721], [0.069, 5.482, 13.487], [10.467, 3.202, 4.046], [0.955, 7.422, 4.017], [1.126, 0.103, 0.139], [4.967, 2.706, 4.844], [10.305, 9.668, 3.101], [1.422, 3.962, 9.822], [1.971, 8.01, 1.697], [11.139, 0.849, 4.724], [10.675, 7.045, 5.068], [1.047, 11.462, 13.088], [6.037, 3.009, 14.289]], "Sb": [[9.056, 6.401, 2.227], [2.45, 10.149, 11.25], [11.814, 11.958, 3.406], [3.178, 3.342, 2.922], [7.73, 9.631, 9.138], [13.508, 7.668, 12.783], [12.669, 10.021, 10.428], [5.29, 3.214, 10.521], [3.662, 4.456, 8.42], [8.0, 3.747, 2.834], [13.947, 1.871, 1.119], [13.299, 12.458, 6.578], [10.13, 3.838, 10.054], [12.787, 14.182, 8.833], [14.408, 5.36, 8.406], [6.248, 13.912, 3.018], [4.893, 6.851, 4.272], [7.513, 14.29, 12.512], [12.763, 4.04, 2.81], [6.721, 6.95, 8.585], [12.375, 5.629, 10.503], [13.147, 12.973, 1.07], [8.822, 13.192, 6.239], [6.101, 9.47, 13.365], [6.38, 11.333, 0.783], [4.14, 5.917, 12.747], [14.633, 3.011, 4.779], [11.089, 7.907, 9.212], [12.131, 11.563, 13.662], [10.678, 2.548, 12.64], [4.144, 0.598, 10.654], [10.753, 11.091, 6.896], [9.728, 7.07, 13.136], [9.691, 13.818, 3.514], [14.572, 10.414, 8.196], [13.161, 3.022, 7.247], [1.328, 1.286, 10.467], [5.342, 0.181, 8.051], [0.596, 7.884, 10.582], [1.474, 12.305, 9.564]], "Te": [[13.683, 0.348, 4.272], [4.316, 7.145, 10.178], [8.602, 9.739, 11.833], [3.823, 11.969, 7.904], [3.482, 13.996, 3.747], [13.15, 6.82, 3.54], [5.214, 0.602, 0.378], [2.033, 2.206, 13.48], [6.671, 11.55, 4.845], [7.213, 2.346, 8.654], [8.425, 8.2, 5.988], [12.58, 7.93, 6.827], [10.635, 0.625, 7.388], [2.638, 12.591, 14.864], [10.628, 4.547, 6.306], [7.408, 6.785, 14.782], [7.002, 1.01, 4.974], [4.858, 8.482, 6.637], [3.321, 2.018, 6.786], [7.472, 13.434, 9.553], [5.004, 11.942, 12.157], [10.694, 11.921, 9.616], [11.621, 0.422, 0.561], [3.299, 8.303, 14.131], [11.288, 5.154, 14.865], [13.238, 2.239, 11.426], [6.389, 4.792, 5.572], [5.039, 4.71, 1.34], [8.54, 2.526, 0.29], [1.165, 9.648, 5.373], [0.301, 0.7, 7.8], [14.273, 13.278, 12.209], [10.783, 9.254, 0.472], [10.174, 14.811, 11.656], [8.656, 12.69, 14.528], [0.935, 5.424, 1.034], [8.159, 5.544, 11.119], [14.729, 9.726, 1.635], [3.883, 9.934, 2.6], [1.827, 5.72, 5.843]]}}, "notes_on_the_results": {"why_null": "Values of youngs_modulus_gpa, bulk_modulus_gpa and shear_modulus_gpa that aren't known to be sound are left out."}, "run_times": ["melt and quench on a learned NEP in LAMMPS, and an anneal on PET-MAD-S 1.6, 6 runs (98 to 102 atoms): 1,217 to 1,682 s each on 4 vCPUs (AMD EPYC).", "r²SCAN+rVV10 relaxation in our DFT code, 6 runs (98 to 102 atoms): 62 to 349 s each on 8 vCPUs (AMD EPYC, Intel Xeon).", "r²SCAN optical spectrum and HSE06 levels in our DFT code, 6 runs (98 to 102 atoms): 112 to 158 s each on 16 vCPUs (AMD EPYC)."]}